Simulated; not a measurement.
{"formula": "KBaPO4", "space_group": "Pnma", "property": "Seebeck coefficient against doping and temperature", "of": {"carriers": "electrons"}, "method": {"name": "Boltzmann equation at a constant relaxation time, on HSE06's bands with spin–orbit coupling, as our own script fitted them to its levels and r²SCAN's", "program": "The DFT code and BoltzTraP2 26.3.1", "known_error": "In our only tests with gaps over 1 eV in r²SCAN, on three oxides and TiCoSb, whose gaps reach 2.2 eV, it fell short of all 14 measured coefficients, typically by a third. Our checks add no k-points between the lines that a note describes, so a value can occasionally be off by several times what they show, above all where many bands cross near an edge, as in a supercell."}, "notes": ["Each mass is that of one parabolic band with as many electrons and the same conductivity or Seebeck coefficient.", "The values without an axis are for grains of all orientations side by side.", "While one sign of carrier conducts, the coefficient depends on how the relaxation time changes with energy, and not on its length. The second set of values has scattering in proportion to the density of states, which in doped crystals missed measurements by more, nearly always falling short, and sometimes had the wrong sign.", "The highest power factor is sought among the dopings of 10¹⁷ to 10²¹ per cm³ that give the coefficient the carriers' own sign, and leave the Fermi level within 0.5 eV of the gap.", "Doping only moves the Fermi level in the static crystal's bands, which is crude at 10²¹ per cm³. Phonon drag and polarons are left out, and whether the crystal can be so doped or so heated isn't calculated.", "The remaining notes are on the crystal's structure and ground state.", "The gap in r²SCAN is typically 20 to 30% too narrow, by our tests."], "values": {"net_doping_per_cm3": [1e+18, 1e+19, 1e+20, 1e+21], "seebeck_coefficient_microvolt_per_K": {"300 K": [-398, -208, -66, null], "600 K": [-488, -293, -120, null], "900 K": [-542, -345, -162, null]}, "seebeck_coefficient_with_scattering_by_density_of_states_microvolt_per_K": {"300 K": [-354, -167, -42, null], "600 K": [-441, -247, -83, null], "900 K": [-492, -296, -117, null]}, "seebeck_coefficient_by_axis_microvolt_per_K": {"a": {"300 K": [-397, -207, -65, null], "600 K": [-487, -291, -118, null], "900 K": [-539, -342, -158, null]}, "b": {"300 K": [-399, -208, -67, null], "600 K": [-490, -295, -122, null], "900 K": [-544, -347, -164, null]}, "c": {"300 K": [-398, null, -66, null], "600 K": [-488, -293, -120, null], "900 K": [-542, -345, -162, null]}}, "conductivity_over_relaxation_time_1e18_per_ohm_m_s": {"300 K": [0.058, 0.58, 5.5, null], "600 K": [0.056, 0.56, 5.4, null], "900 K": [0.055, 0.54, 5.3, null]}, "conductivity_over_relaxation_time_by_axis_1e18_per_ohm_m_s": {"a": {"300 K": [0.053, 0.52, 4.9, null], "600 K": [0.051, 0.5, 4.8, null], "900 K": [0.048, 0.48, 4.6, null]}, "b": {"300 K": [0.063, 0.63, 6.1, null], "600 K": [0.061, 0.61, 6.0, null], "900 K": [0.06, 0.6, 5.8, null]}, "c": {"300 K": [0.059, null, 5.6, null], "600 K": [0.057, 0.57, 5.5, null], "900 K": [0.056, 0.55, 5.4, null]}}, "fermi_level_above_the_conduction_band_bottom_eV": {"300 K": [-0.05, 0.01, 0.16, null], "600 K": [-0.16, -0.04, 0.14, null], "900 K": [-0.29, -0.11, 0.12, null]}, "conductivity_mass_in_electron_masses": {"300 K": [0.48, 0.49, 0.51, null], "600 K": [0.5, 0.5, 0.52, null], "900 K": [0.52, 0.52, 0.53, null]}, "seebeck_mass_in_electron_masses": {"300 K": [0.48, 0.48, 0.49, null], "600 K": [0.48, 0.48, 0.49, null], "900 K": [0.49, 0.49, 0.49, null]}, "highest_power_factor_over_relaxation_time_1e10_W_per_m_K2_s": {"300 K": 2.9, "600 K": 7.9, "900 K": 14}, "doping_at_that_power_factor_per_cm3": {"300 K": 3e+19, "600 K": 8e+19, "900 K": 1e+20}, "seebeck_coefficient_at_that_power_factor_microvolt_per_K": {"300 K": -131, "600 K": -135, "900 K": -141}, "gap_of_these_bands_eV": 6.91}, "structure": {"cell": {"a": 7.713, "b": 5.661, "c": 10.004}, "sites": [["K", "4c", 0.1606, 0.25, 0.0853], ["Ba", "4c", 0.4902, 0.25, 0.8062], ["P", "4c", 0.2362, 0.25, 0.4178], ["O", "4c", 0.0354, 0.25, 0.4152], ["O", "4c", 0.3016, 0.25, 0.5645], ["O", "8d", 0.1966, 0.5261, 0.8467]], "relaxed_in": "r²SCAN", "starting_structure": "a measured one from the Crystallography Open Database"}, "ground_state": {"method": "r²SCAN", "program": "dft", "energy_above_hull_meV_per_atom": 0, "magnetic_order": "none"}, "notes_on_the_results": {"notes": ["The bands are r²SCAN's, corrected by a fit to HSE06's own levels at 36 k-points. Near the edges the fit misses a point that is left out of it by about 1 meV, on average.", "The bands have a gap of 6.91 eV, against a gap of 5.91 eV in r²SCAN with spin–orbit coupling.", "Within 0.3 eV of their bottom, the conduction bands have minima at Γ (one valley).", "The sums count the calculated bands' states within 1.2 eV of the band edges, with BoltzTraP2's limit on the Fermi function's argument (fd._FD_XMAX) set to 60. For the second set, our script finds the mean squared velocity at each energy in bins of 0.005 meV, on up to eight randomly shifted k-meshes.", "BoltzTraP2 interpolated the bands from 274 k-points that symmetry leaves distinct, and misses further points near the edges by about 1 meV. The crystal's lattice planes lie up to 10.0 Å apart, so each k-point near a band edge was put on a line of 12 across the zone, at right angles to those planes. As a check, the sums were repeated with lines of half as many, and with a Fourier series that is smoother from one line to the next, each time with other random shifts. That changes the given tables of Seebeck coefficients and conductivities by 5% or less, with a coefficient's size taken as at least 86 μV/K and at most 500. Any that it changes by over 5%, or doesn't give, is null, as is an axis's coefficient wherever its conductivity is. So is any mass or power factor that rests on one, or itself changes by over 10%, or whose best doping isn't settled.", "A Seebeck coefficient is also null where the Fermi level would lie over 0.5 eV beyond the gap, which wasn't calculated."]}, "run_times": {"this_property": ["r²SCAN+SOC single point with band energies, 5 runs (28 atoms, 24 k-points): from 22 s (bands at 6 k-points) to 1.7 min (bands at 57 k-points) on 16 vCPUs (Intel Xeon), summing to 4.1 min.", "Gaussian-process model of a hybrid's correction to the bands, 3 runs: 1 to 2 s each on 4 vCPUs (Intel Xeon), summing to 5 s.", "HSE06+SOC single point with band energies, 4 runs (28 atoms, 12 k-points, light settings): from 75 s (bands at 6 k-points) to 3.0 min (bands at 9 k-points) on 32 vCPUs (Intel Xeon), summing to 8.9 min.", "r²SCAN+SOC single point with band energies, 3 runs (28 atoms, 24 k-points, bands at 63 k-points): 66 s to 2.2 min each on 16 vCPUs (Intel Xeon), summing to 5.1 min.", "BoltzTraP2, band interpolation and Boltzmann transport, 3 runs (28 atoms, 15 bands): from 21 s (274 irreducible k-points) to 22 s (189 irreducible k-points) on 4 vCPUs (AMD EPYC), summing to 65 s.", "BoltzTraP2, band interpolation and search for valleys (28 atoms, 15 bands, 91 irreducible k-points): 3 s on 4 vCPUs (AMD EPYC).", "Together these used 7.3 vCPU-hours."]}}